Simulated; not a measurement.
{"material": "amorphous SiO₂/largely crystalline HfO₂ with an oxide layer of 75% Gd and 25% Lu", "family": "dipole layers between amorphous silica and largely crystalline hafnia", "design": {"dopant": "Gd", "codopant": "Lu", "share": 25}, "added_cations_1e14_per_cm2": {"Gd": 5.44, "Lu": 1.81}, "method": "Learned potentials made this structure. NEP89 quenched the two films, and PET-MAD relaxed them, and then, with every mass set to 25 u, melted the middle of the stack at 5000 K, held it at 3200 K for 4.5 ps, cooled it to 1400 K in 9 ps and then to 100 K, and relaxed it. r²SCAN in VASP at 420 eV (PAW, Γ point, dipole correction) then relaxed it for up to 12 steps, towards 0.12 eV/Å. Atoms tagged 0 stayed where the potentials put them, and those tagged 2 moved as one body. A threshold shift is the vacuum step of a blank, which is the same stack with a layer of HfO₂, less this stack's. The learned potential is poor for open 4f shells, so it melted Y in place of Gd, and only the DFT relaxation tells the two apart. There Gd is trivalent, with its 4f electrons held in the core, so their levels are left out of the gap. Our DFT code has no PAW file of Eu, Gd or Yb with 4f in the core, so VASP calculated these cells. The undoped ones are our DFT code's.", "check_against_measurements": "This method missed its check: for six elements, differences between mean shifts were 0.32 V off, where 0.25 was allowed and predicting no change gives 0.44. That supports a large change's direction, and not its size. The other quantities are unchecked. Measured with Gd alone, in other stacks: about −0.35 V from a cap of unknown dose, though +0.11 V without the gate's silicon overlayer (Caraveo-Frescas et al., Applied Physics Letters, 2012). No measured shift was compared for Lu.", "limits": "There is no silicon channel, gate metal or fixed charge, and the layer was put at the interface by hand. The potentials have no explicit long-range electrostatics. PET-MAD's energies favour large dipoles more than r²SCAN's do, so it probably exaggerates differences between layers. The slab's free faces can set its gap. The melt's height is fixed by an assumed volume for each oxide, which the added thickness mostly repeats.", "note": "This is one small glass. Its step scatters from glass to glass by 0.6 to 1.2 V, depending on the layer, so only the mean of many is a prediction. A state's shares are of its weight inside VASP's PAW spheres, and another division would give other shares.", "zero_of_the_shifts": "The blank only adds HfO₂ to HfO₂, which should shift nothing, yet its vacuum step lies 0.26 ± 0.05 V from that of the stack with no layer, for an unknown cause. So the zero of these shifts is unsure by about that much, and those from the blank were mostly more negative than the measured ones.", "threshold_shift_of_all_cells_V": {"mean": -0.464, "standard_error": 0.085, "cells": 128, "mean_from_the_stack_with_no_layer": -0.2}, "r2SCAN": {"vacuum_step_hafnia_less_silica_eV": 0.051, "slab_gap_eV": 3.733, "highest_filled_state_shares": {"Si": 0.0, "O": 0.95, "Hf": 0.05, "Lu": 0.0, "Gd": 0.0}, "lowest_empty_state_shares": {"Si": 0.04, "O": 0.25, "Hf": 0.2, "Lu": 0.01, "Gd": 0.49}, "threshold_shift_V": -1.469, "largest_force_left_eV_per_angstrom": 0.177, "dopants": {"Gd": {"effective_coordination_number": 4.85, "oxygen_bond_angstrom": 2.284, "share_of_its_oxygens_on_Si": 0.58, "share_of_its_oxygens_on_Hf": 0.42}, "Lu": {"effective_coordination_number": 5.66, "oxygen_bond_angstrom": 2.185, "share_of_its_oxygens_on_Si": 0.45, "share_of_its_oxygens_on_Hf": 0.45}}, "Si_O_Si_bridges": 39, "oxygens_on_one_Si": 18, "O_O_bonds": 0}, "structure_from_the_learned_potentials": {"cell_angstrom": [10.5, 10.5, 29.0], "elements": "Si O O Si Si Si Si O O Si Si O Si O O O O O O Si O O Si O O O O Si O Si O Si O O O O O O Si O O O Si O Si O Si Si O Si O Si Si O O Si O O O O O O O Si O Si O O O O O O O O O Hf Hf Hf O O O Hf O Hf O Hf O Hf Hf Hf O O O Hf O O Hf Hf O O Hf Hf O O O Hf O O Hf O O Hf O O O O O Hf Hf O O Hf O O Hf O O Hf Hf O O O O O O O O O O O Hf O O O Lu O Gd O Gd O Gd O O O Gd Lu Gd O O Gd O O O O", "tags": "00011000001101010111011001100101111101110100111110001101111001001010101012121222221222212211211211212121112211121121212211221222211121121121112211111111111111111111", "positions_angstrom": [[0.76, 0.581, 5.794], [4.452, 4.374, 7.96], [8.65, 3.185, 6.683], [3.836, 2.298, 10.895], [9.757, 3.66, 10.357], [4.683, 7.5, 6.494], [5.706, 1.906, 5.887], [0.191, 9.733, 6.501], [2.17, 0.05, 5.142], [8.631, 1.666, 6.094], [6.18, 6.874, 10.425], [2.189, 8.447, 9.926], [9.533, 9.768, 7.644], [4.21, 0.486, 17.461], [4.379, 6.017, 5.881], [0.037, 2.35, 12.812], [1.183, 1.844, 6.72], [9.792, 2.001, 10.211], [8.864, 4.37, 11.516], [1.314, 3.073, 12.177], [5.341, 3.475, 5.622], [5.756, 10.251, 9.428], [3.528, 8.804, 13.739], [3.704, 10.429, 7.397], [3.813, 7.754, 7.85], [2.609, 8.97, 12.4], [8.025, 8.191, 15.616], [9.352, 4.511, 7.287], [2.787, 3.875, 5.983], [1.209, 1.663, 19.201], [4.206, 8.718, 5.503], [1.731, 4.493, 14.886], [10.268, 10.071, 9.019], [8.171, 6.59, 13.347], [4.551, 7.181, 10.289], [8.244, 10.455, 10.586], [7.197, 1.58, 5.344], [6.893, 8.24, 10.951], [3.195, 4.407, 9.025], [6.135, 5.736, 11.562], [8.646, 0.603, 7.337], [3.723, 3.947, 10.51], [1.56, 3.396, 6.931], [2.054, 3.38, 8.476], [3.247, 7.39, 9.309], [1.999, 4.198, 13.204], [9.212, 2.152, 13.769], [1.377, 8.803, 11.352], [0.429, 10.176, 11.348], [7.62, 7.162, 7.642], [9.89, 1.242, 5.101], [4.726, 0.668, 8.427], [6.729, 9.886, 10.726], [2.42, 2.028, 11.676], [8.622, 8.436, 7.639], [9.806, 0.364, 10.351], [6.982, 6.616, 9.046], [3.831, 1.492, 9.491], [5.086, 2.086, 11.789], [9.582, 4.357, 8.883], [0.354, 4.46, 6.652], [9.67, 0.884, 14.683], [4.675, 0.869, 5.167], [4.265, 4.461, 6.336], [6.273, 10.122, 12.253], [3.661, 10.243, 5.772], [2.586, 5.898, 9.22], [8.454, 5.859, 7.058], [0.48, 7.547, 11.778], [5.608, 1.663, 7.504], [0.668, 5.731, 14.835], [6.298, 7.531, 6.755], [9.066, 9.834, 18.179], [6.519, 1.655, 23.897], [2.483, 5.99, 18.416], [5.081, 1.654, 22.371], [7.989, 10.334, 19.785], [10.337, 5.149, 22.367], [6.194, 10.403, 22.084], [8.964, 5.148, 23.835], [3.668, 6.909, 21.891], [10.331, 1.653, 22.368], [5.622, 7.068, 17.652], [5.079, 8.655, 22.377], [3.666, 10.407, 21.888], [7.667, 10.402, 23.469], [8.926, 3.394, 21.883], [6.093, 7.027, 19.593], [7.669, 6.901, 23.469], [7.67, 3.398, 23.467], [0.359, 9.501, 16.296], [5.003, 5.259, 20.237], [3.708, 8.659, 23.849], [3.078, 4.639, 19.541], [9.625, 3.774, 17.878], [8.919, 6.904, 21.884], [4.212, 10.4, 19.407], [8.919, 10.018, 16.077], [1.267, 8.654, 23.896], [10.151, 5.198, 20.258], [2.417, 6.904, 23.473], [9.03, 3.479, 19.756], [6.202, 3.402, 22.076], [10.333, 1.682, 20.124], [7.732, 2.158, 13.134], [5.951, 3.25, 19.433], [0.953, 3.401, 22.076], [6.525, 5.15, 23.897], [9.965, 2.569, 16.468], [6.411, 2.888, 17.553], [10.335, 8.774, 20.259], [2.418, 3.401, 23.47], [8.021, 6.485, 18.411], [2.096, 0.323, 19.525], [0.946, 6.903, 22.083], [4.912, 8.59, 20.14], [0.944, 10.404, 22.082], [9.441, 7.013, 19.697], [2.414, 10.405, 23.473], [8.96, 8.653, 23.839], [9.158, 3.483, 14.739], [6.188, 1.032, 16.833], [3.71, 1.654, 23.845], [3.675, 3.4, 21.887], [7.262, 6.679, 16.654], [6.194, 6.904, 22.085], [1.273, 5.151, 23.896], [10.331, 8.654, 22.369], [5.086, 5.151, 22.372], [0.14, 7.436, 18.108], [1.872, 3.086, 19.325], [7.619, 8.308, 20.085], [8.916, 10.404, 21.882], [7.394, 4.571, 19.811], [4.885, 1.624, 20.212], [6.52, 8.653, 23.899], [6.33, 10.405, 18.648], [7.65, 1.907, 19.85], [1.267, 1.657, 23.897], [8.338, 1.327, 16.818], [0.634, 9.391, 18.432], [3.088, 5.13, 15.489], [3.713, 5.152, 23.841], [8.96, 1.648, 23.842], [5.726, 1.216, 13.59], [4.043, 10.268, 14.211], [6.873, 8.38, 13.577], [2.477, 8.93, 17.74], [10.122, 5.96, 12.82], [4.284, 3.843, 18.246], [7.251, 4.515, 13.3], [1.277, 3.123, 15.588], [5.144, 4.27, 13.695], [2.644, 8.341, 15.011], [2.588, 10.371, 16.09], [4.962, 4.042, 16.102], [1.838, 7.004, 16.664], [6.757, 5.152, 15.581], [0.741, 1.242, 17.657], [4.128, 5.553, 12.541], [4.72, 7.675, 13.445], [5.117, 2.067, 15.443], [6.866, 10.389, 15.158], [0.771, 4.039, 10.969]]}, "structure_after_r2SCAN": {"cell_angstrom": [10.5, 10.5, 29.0], "elements": "Si O O Si Si Si Si O O Si Si O Si O O O O O O Si O O Si O O O O Si O Si O Si O O O O O O Si O O O Si O Si O Si Si O Si O Si Si O O Si O O O O O O O Si O Si O O O O O O O O O Hf Hf Hf O O O Hf O Hf O Hf O Hf Hf Hf O O O Hf O O Hf Hf O O Hf Hf O O O Hf O O Hf O O Hf O O O O O Hf Hf O O Hf O O Hf O O Hf Hf O O O O O O O O O O O Hf O O O Lu O Gd O Gd O Gd O O O Gd Lu Gd O O Gd O O O O", "tags": "00011000001101010111011001100101111101110100111110001101111001001010101012121222221222212211211211212121112211121121212211221222211121121121112211111111111111111111", "positions_angstrom": [[0.76, 0.581, 5.794], [4.452, 4.374, 7.96], [8.65, 3.185, 6.683], [3.925, 2.335, 10.863], [9.82, 3.652, 10.328], [4.683, 7.5, 6.494], [5.706, 1.906, 5.887], [0.191, 9.733, 6.501], [2.17, 0.05, 5.142], [8.631, 1.666, 6.094], [6.168, 6.909, 10.412], [2.192, 8.478, 9.867], [9.533, 9.768, 7.644], [4.311, 0.657, 17.348], [4.379, 6.017, 5.881], [0.123, 2.36, 12.693], [1.183, 1.844, 6.72], [9.813, 2.0, 10.156], [8.97, 4.39, 11.492], [1.398, 3.11, 12.107], [5.341, 3.475, 5.622], [5.77, 10.268, 9.394], [3.617, 8.927, 13.634], [3.704, 10.429, 7.397], [3.813, 7.754, 7.85], [2.743, 9.104, 12.272], [8.133, 8.313, 15.538], [9.352, 4.511, 7.287], [2.787, 3.875, 5.983], [1.337, 1.895, 19.037], [4.206, 8.718, 5.503], [1.827, 4.574, 14.81], [10.305, 10.068, 8.995], [8.265, 6.687, 13.251], [4.54, 7.195, 10.276], [8.284, 10.454, 10.512], [7.197, 1.58, 5.344], [6.881, 8.286, 10.902], [3.188, 4.419, 9.024], [6.151, 5.788, 11.555], [8.646, 0.603, 7.337], [3.752, 3.972, 10.489], [1.56, 3.396, 6.931], [2.054, 3.38, 8.476], [3.238, 7.395, 9.299], [1.985, 4.308, 13.11], [9.298, 2.222, 13.65], [1.459, 8.861, 11.318], [0.465, 10.199, 11.321], [7.62, 7.162, 7.642], [9.89, 1.242, 5.101], [4.726, 0.668, 8.427], [6.759, 9.93, 10.678], [2.56, 2.072, 11.734], [8.622, 8.436, 7.639], [9.845, 0.374, 10.32], [6.977, 6.621, 9.039], [3.825, 1.501, 9.476], [5.243, 2.125, 11.652], [9.582, 4.357, 8.883], [0.354, 4.46, 6.652], [9.756, 0.974, 14.571], [4.675, 0.869, 5.167], [4.265, 4.461, 6.336], [6.349, 10.213, 12.203], [3.661, 10.243, 5.772], [2.57, 5.909, 9.198], [8.454, 5.859, 7.058], [0.65, 7.574, 11.812], [5.608, 1.663, 7.504], [0.758, 5.802, 14.849], [6.298, 7.531, 6.755], [9.152, 10.03, 18.038], [6.646, 1.952, 23.709], [2.612, 6.214, 18.354], [5.208, 1.951, 22.184], [8.119, 10.585, 19.654], [10.463, 5.446, 22.179], [6.32, 10.7, 21.897], [9.09, 5.445, 23.648], [3.794, 7.206, 21.704], [10.458, 1.95, 22.181], [5.703, 7.285, 17.514], [5.205, 8.952, 22.189], [3.792, 10.704, 21.701], [7.793, 10.699, 23.282], [9.052, 3.69, 21.696], [6.174, 7.321, 19.449], [7.796, 7.198, 23.282], [7.796, 3.695, 23.28], [0.444, 9.675, 16.168], [5.148, 5.539, 20.067], [3.834, 8.956, 23.661], [3.244, 4.835, 19.412], [9.744, 3.971, 17.69], [9.046, 7.2, 21.697], [4.334, 10.678, 19.302], [9.01, 10.149, 15.974], [1.394, 8.951, 23.709], [10.244, 5.477, 20.082], [2.543, 7.2, 23.286], [9.182, 3.747, 19.588], [6.329, 3.699, 21.888], [10.472, 1.96, 19.967], [7.808, 2.213, 13.048], [6.12, 3.465, 19.246], [1.079, 3.698, 21.888], [6.651, 5.447, 23.709], [10.049, 2.706, 16.342], [6.504, 3.025, 17.369], [10.42, 9.069, 20.099], [2.545, 3.698, 23.283], [8.095, 6.768, 18.3], [2.228, 0.566, 19.363], [1.072, 7.2, 21.896], [5.009, 8.868, 19.988], [1.07, 10.701, 21.895], [9.524, 7.297, 19.558], [2.541, 10.702, 23.285], [9.086, 8.95, 23.652], [9.298, 3.598, 14.566], [6.281, 1.163, 16.715], [3.836, 1.951, 23.658], [3.801, 3.697, 21.7], [7.328, 6.834, 16.553], [6.321, 7.201, 21.898], [1.399, 5.448, 23.709], [10.457, 8.951, 22.181], [5.212, 5.448, 22.185], [0.229, 7.668, 17.997], [2.023, 3.311, 19.104], [7.707, 8.593, 19.948], [9.042, 10.701, 21.695], [7.536, 4.778, 19.568], [5.004, 1.915, 20.053], [6.646, 8.95, 23.712], [6.434, 10.655, 18.555], [7.801, 2.157, 19.679], [1.393, 1.954, 23.71], [8.447, 1.498, 16.665], [0.738, 9.623, 18.281], [3.241, 5.231, 15.246], [3.84, 5.449, 23.654], [9.086, 1.945, 23.654], [5.804, 1.321, 13.498], [4.171, 10.385, 14.071], [6.939, 8.476, 13.527], [2.545, 9.136, 17.59], [10.218, 5.98, 12.814], [4.446, 4.1, 18.087], [7.335, 4.591, 13.223], [1.427, 3.179, 15.488], [5.227, 4.225, 13.61], [2.693, 8.503, 14.883], [2.679, 10.605, 15.933], [5.062, 4.12, 15.978], [1.899, 7.175, 16.578], [6.791, 5.309, 15.477], [0.816, 1.423, 17.522], [4.129, 5.623, 12.633], [4.784, 7.763, 13.397], [5.174, 2.15, 15.332], [6.957, 10.516, 15.07], [0.867, 4.002, 10.848]]}, "run_times": ["melt and quench of 2 cells with the learned potential PET-MAD, 64 runs (164 atoms): 1,991 to 5,593 s each on 4 vCPUs (AMD EPYC, Intel Xeon).", "r²SCAN relaxation in VASP, 128 runs (164 atoms): 2,190 to 6,919 s each on 16 vCPUs (AMD EPYC, Intel Xeon).", "a step, with no result as it stopped with an error, 8 runs: 3,705 to 4,633 s each on 16 vCPUs (AMD EPYC, Intel Xeon)."]}